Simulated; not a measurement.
{"formula": "Mg2SnO4", "space_group": "Imma", "property": "point defect", "of": {"defect": "interstitial Sn"}, "method": {"name": "r²SCAN supercell at one k-point, searched from several starting structures in PBEsol, corrected for its size, and set against HSE06's band edges", "program": "VASP 6.6.1, with our DFT code for the band edges and the permittivity, and pydefect 0.10.1 for the correction"}, "notes": ["Charges from +4 to 0 were calculated, in a supercell of 84 atoms whose images lie 10.5 Å apart. There, at one mean-value k-point, away from Γ, VASP relaxed 19 defect structures with PBEsol, and then, with r²SCAN, the best at each charge that the defect held. A relaxation stops, often at its first step in the second functional, once it is predicted to gain under 4 meV more in the first or 8 meV in the second, and that gain is counted. One that runs out of steps may have up to 50 meV left. The size correction (after Kumagai and Oba) uses a static permittivity of 7.5 to 8.8 by axis.", "The remaining notes are on the crystal's structure and ground state.", "The gap in r²SCAN is typically 20 to 30% too narrow, by our tests."], "caution": "Some of these results are doubtful; see the notes after them.", "values": {"host_band_gap_eV": 4.48, "stable_charges": [4, 2, 1], "further_charges_may_be_stable": true, "transition_levels": [{"charges": "+4/+2", "above_valence_band_eV": 2.61, "below_conduction_band_eV": 1.87}, {"charges": "+2/+1", "above_valence_band_eV": null, "below_conduction_band_eV": null}], "formation_energy_with_fermi_level_at_valence_band_top_eV": {"+4": -6.13, "+3": -3.21, "+2": -0.92, "+1": null}, "formation_energy_with_fermi_level_in_mid_gap_eV": 2.82, "growth_for_these_energies": {"favours_the_defect": "most", "chemical_potentials_from_elements_at_0_K_eV": {"Sn": 0.0}, "in_equilibrium_with": ["elemental Sn"]}, "opposite_growth": {"chemical_potentials_from_elements_at_0_K_eV": {"Sn": -3.42}, "in_equilibrium_with": ["O₂ gas at 1000 K and 1 bar", "solid MgO from the Materials Project"], "adds_to_formation_energy_eV": 3.42}, "capture_of_a_carrier": {"charge_before": 2, "captures": "hole", "zero_phonon_line_eV": 2.29, "relaxation_energy_eV": 0.98, "mean_phonon_energy_meV": 70, "huang_rhys_factor": 14.0, "classical_barrier_to_nonradiative_capture_eV": 0.44, "emission_peak_if_radiative_eV": 1.31, "emission_width_at_300_K_eV": 0.66}}, "structure": {"cell": {"a": 6.046, "b": 6.216, "c": 8.596}, "sites": [["Mg", "4c", 0.25, 0.25, 0.25], ["Mg", "4e", 0, 0.25, 0.6371], ["Sn", "4a", 0, 0, 0], ["O", "8h", 0, 0.0181, 0.2357], ["O", "8i", 0.2334, 0.25, 0.0037]], "relaxed_in": "r²SCAN", "starting_structure": "a calculated one from the Materials Project"}, "ground_state": {"method": "r²SCAN", "program": "our DFT code", "energy_above_hull_meV_per_atom": 10, "magnetic_order": "none"}, "notes_on_the_results": {"notes": ["Aligned by the mean electrostatic potential, HSE06's valence-band top lies 0.81 eV below r²SCAN's, and its conduction-band bottom 0.20 eV above r²SCAN's, whose gap is 3.47 eV with the supercell's settings. These values leave out spin–orbit coupling, which hardly changes the ground state's gap. Unless it is said below, a deep level stays put while those edges move, so its depth changes by that edge's shift.", "The level (+4/+2) takes more than one electron at once (negative U), and there the charge +3 lies 0.32 eV higher. The level (+2/+1) isn't settled: at a charge of +1, no state was found that holds its electron, but with a calculated band mass of 0.33 free-electron masses that would be bound too tightly for a hydrogen-like model. It isn't known whether the defect can turn negative.", "At a charge of +2, it has 5 O at 2.05 to 2.45 Å, and one Mg atom has moved 1.5 Å away from it. At a charge of +4, it has 6 O at 1.98 to 2.30 Å, and one Mg atom has moved 1.8 Å away from it.", "At a charge of 0 it or the atoms near it can rearrange, but the best such structure that was found misses being stable by 0.16 eV where it comes nearest: it has 4 O at 2.12 to 2.41 Å and 2 Mg at 2.58 Å, and one O atom has moved 0.8 Å off its site.", "At a charge of +2 the defect can capture a hole from the valence-band top, which frees 2.29 eV. The atoms then move, by 2.0 amu^½ Å in mass-weighted distance, and give 0.98 eV to phonons, so the emission peaks at 1.31 eV. Of that relaxation, 0.35 eV is the correction for the cell's size, mostly for the ions' polarisation beyond it. The motion and its forces are only those within the cell. By the forces that set off that motion, the phonons' mean energy is 70 meV, and so the Huang–Rhys factor is 14. That makes the band 0.62 eV wide at half its height in the cold, and 0.66 eV at 300 K. The two states' parabolas cross 0.44 eV up, which is the classical barrier to capture without light. Any error in HSE06's gap passes into these energies. This capture is at the level (+3/+2), 2.29 eV above the valence-band top and 2.19 eV below the conduction-band bottom. That isn't among the levels above, since the state at a charge of +3 misses being stable by 0.32 eV where it comes nearest. In that state, with one unpaired electron and 33% of the atoms' spin on one Sn, it has 5 O at 2.02 to 2.27 Å, and one Mg atom has moved 1.5 Å away from it. Stiff modes rule the phonons' mean energy, so the Huang–Rhys factor is a lower bound. The hole is taken from its band's edge, though by this method it first traps itself in this crystal, by 0.81 eV, which would lower the zero-phonon line by as much. In our tests in GaN, this method's emission peaks were 0.15 to 0.9 eV too low.", "These further numbers aren't settled. By r²SCAN's own states, at +4, +3, +2 and 0, (+2/0) lies 0.08 eV below the conduction-band bottom. With a calculated band mass of 0.33 free-electron masses, a hydrogen-like model would bind the electron at a charge of +1 by roughly 0.27 eV, though it doesn't hold for so tight an orbit.", "Whether a charge more negative than +1 is stable isn't known, since that turns on an energy that this method can't give.", "These numbers aren't settled, and are only for information. With the Fermi level at the valence-band top, the formation energy came out at 3.30 eV or less at a charge of +1 and 7.71 eV or less at 0. A bound isn't a run's energy, but that of the next charge with a weakly bound carrier added.", "O₂ is taken as no richer than at 1000 K and 1 bar, and all else is at 0 K. With the Fermi level less than 1.53 eV above the valence-band top its energy is below zero, so it would form until it had pushed the Fermi level back.", "The size correction reaches 4.4 eV, so the energy at a charge of +4 and +3 is less sure. Each charge's spin was chosen at a k-point that splits degenerate levels, and in PBEsol unless another came close there, so a higher one may be the true one. Only its likeliest places were calculated, so a lower one may have been missed. Only the nearest neighbours are listed, so longer bonds may be left out. HSE06 often makes so wide a gap too narrow, by a few tenths of an eV or, in the widest, by over 2 eV, so levels may lie further from one edge or both than is given, and one just inside the true gap may be missed. The edges' error also passes into the formation energies of charged states, and of those with a shallow or localised carrier.", "The remaining notes are on the crystal's structure and ground state.", "The crystal lies 10 meV per atom above another structure of this formula, one from Alexandria in space group P4_122."], "on_the_method": {"known_error": "This sort of defect wasn't checked systematically, but donors' levels deeper than 0.1 eV were 0.4 eV from measured ones on average, and anion vacancies' 0.6 eV; formation energies were 0.5 eV off for Schottky and Frenkel pairs, nearly all in halides, and a like calculation of neutral oxygen vacancies was 0.8 eV off."}}, "run_times": {"this_property": ["Our DFT code, r²SCAN single point (14 atoms, 4×4×4 k-mesh): 9 s on 4 vCPUs (AMD EPYC).", "Our DFT code, HSE06 single point with band energies (14 atoms, 3×3×3 k-mesh, bands at 1 k-point): 14 s on 16 vCPUs (AMD EPYC).", "Our DFT code, r²SCAN single point with band energies (14 atoms, 5×5×5 k-mesh, bands at 4 k-points): 11 s on 4 vCPUs (AMD EPYC).", "Our DFT code, r²SCAN DFPT Γ-point phonons, permittivity and Born charges with their ground state (14 atoms, 4×4×4 k-mesh, further k-points of its own for the field's response): 23 s on 16 vCPUs (AMD EPYC).", "pydefect, finite-size charge corrections, 19 runs: 2 to 4 s each on 4 vCPUs (AMD EPYC), summing to 66 s.", "Its runs, timed or not, include those on the perfect crystal, and any on an element, but not those behind its hull of competing phases."]}}